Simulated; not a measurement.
{"series": "recombinative desorption, as the strain changes (reaction: H* + H* → H₂(g); crystal: Si₀.₂₅Ge₀.₇₅; face: (001)-2×1; cover of the other sites: H; at the two atoms of one dimer (Si–H and Si–H))", "what_changes": "the strain", "about": "These values are gathered from the members' own records, and the series may have further members that aren't given here. A pair of members is compared in the methods that have both. The methods disagree on it if two put it in opposite orders, each by more than any stated margin, and it's otherwise too close to tell if one is within that margin. Signs are counted likewise. A percentage is null where the mean size is within the margin. Agreement between methods doesn't show that they're right.", "quantities": [{"quantity": "the barrier from the lowest earlier minimum on the surface to the saddle, in eV", "methods_and_checks": ["Plane-wave PAW DFT on slabs in the DFT code, with no zero-point terms. A learned potential proposed the structures, r²SCAN+rVV10 converged them, and any other method is a single point on those. This sort of step missed our check against measurements. Against 6 measured barriers to the desorption of H₂ from Si, Ge and diamond, and of HCl and HBr from Ge, with zero-point terms added and the lowest of our mechanisms for each, r²SCAN+rVV10 was off by 0.33 eV on average (15% of their mean size), and too high in 4. On the same structures the error was 0.34 eV (15%) in HSE06-D3(BJ), 0.43 eV (19%) in rev-vdW-DF2, 0.49 eV (21%) in RPBE. Of 8 differences over 0.3 eV between those cases, r²SCAN+rVV10 had the right sign in 8, and was off by 0.63 eV (39%) on average. Most of the references rest on desorption peaks with an assumed prefactor, and are uncertain by about 15%. The largest misses, on diamond, are each for one mechanism. RPBE has no dispersion term, so can put a state that dispersion binds, as it does a large adsorbed molecule, far too high. The methods' agreement is therefore also counted without it. A value “on a cluster” is a hybrid's on the slab, corrected to the named method on a cluster that is cut from it, and so isn't independent of that hybrid's."], "members": [{"member": "that of growth on Si", "r²SCAN+rVV10": 2.67, "HSE06-D3(BJ)": 2.63, "rev-vdW-DF2": 2.45, "RPBE": 2.47, "ωB97M-V on a cluster": 2.87}, {"member": "none", "r²SCAN+rVV10": 2.64, "HSE06-D3(BJ)": 2.61, "rev-vdW-DF2": 2.43, "RPBE": 2.45, "ωB97M-V on a cluster": 2.84}], "agreement": {"margin": 0.03, "all methods but RPBE and ωB97M-V on a cluster": {"on_each_member's_sign": {"agree": 2, "disagree": 0}, "on_each_pair's_order": {"agree": 0, "disagree": 0, "too_close_to_tell": 1}}, "all methods": {"on_each_member's_sign": {"agree": 2, "disagree": 0}, "on_each_pair's_order": {"agree": 0, "disagree": 0, "too_close_to_tell": 1}}, "HSE06-D3(BJ) against r²SCAN+rVV10": {"on_each_member's_sign": {"agree": 2, "disagree": 0}, "on_each_pair's_order": {"agree": 0, "disagree": 0, "too_close_to_tell": 1}, "mean_difference": -0.035, "mean_absolute_difference_as_percent_of_the_mean_size": 1.3, "mean_absolute_difference_in_changes_between_members_as_percent_of_their_mean_size": null}, "rev-vdW-DF2 against r²SCAN+rVV10": {"on_each_member's_sign": {"agree": 2, "disagree": 0}, "on_each_pair's_order": {"agree": 0, "disagree": 0, "too_close_to_tell": 1}, "mean_difference": -0.215, "mean_absolute_difference_as_percent_of_the_mean_size": 8.1, "mean_absolute_difference_in_changes_between_members_as_percent_of_their_mean_size": null}, "RPBE against r²SCAN+rVV10": {"on_each_member's_sign": {"agree": 2, "disagree": 0}, "on_each_pair's_order": {"agree": 0, "disagree": 0, "too_close_to_tell": 1}, "mean_difference": -0.195, "mean_absolute_difference_as_percent_of_the_mean_size": 7.3, "mean_absolute_difference_in_changes_between_members_as_percent_of_their_mean_size": null}, "ωB97M-V on a cluster against r²SCAN+rVV10": {"on_each_member's_sign": {"agree": 2, "disagree": 0}, "on_each_pair's_order": {"agree": 0, "disagree": 0, "too_close_to_tell": 1}, "mean_difference": 0.2, "mean_absolute_difference_as_percent_of_the_mean_size": 7.5, "mean_absolute_difference_in_changes_between_members_as_percent_of_their_mean_size": null}}}, {"quantity": "the largest rise on the whole way from the reactants to the products, any desorption included, in eV", "methods_and_checks": ["Plane-wave PAW DFT on slabs in the DFT code, with no zero-point terms. A learned potential proposed the structures, r²SCAN+rVV10 converged them, and any other method is a single point on those. This sort of step missed our check against measurements. Against 6 measured barriers to the desorption of H₂ from Si, Ge and diamond, and of HCl and HBr from Ge, with zero-point terms added and the lowest of our mechanisms for each, r²SCAN+rVV10 was off by 0.33 eV on average (15% of their mean size), and too high in 4. On the same structures the error was 0.34 eV (15%) in HSE06-D3(BJ), 0.43 eV (19%) in rev-vdW-DF2, 0.49 eV (21%) in RPBE. Of 8 differences over 0.3 eV between those cases, r²SCAN+rVV10 had the right sign in 8, and was off by 0.63 eV (39%) on average. Most of the references rest on desorption peaks with an assumed prefactor, and are uncertain by about 15%. The largest misses, on diamond, are each for one mechanism. RPBE has no dispersion term, so can put a state that dispersion binds, as it does a large adsorbed molecule, far too high. The methods' agreement is therefore also counted without it. A value “on a cluster” is a hybrid's on the slab, corrected to the named method on a cluster that is cut from it, and so isn't independent of that hybrid's."], "members": [{"member": "that of growth on Si", "r²SCAN+rVV10": 2.67, "HSE06-D3(BJ)": 2.63, "rev-vdW-DF2": 2.45, "RPBE": 2.47, "ωB97M-V on a cluster": 2.87}, {"member": "none", "r²SCAN+rVV10": 2.64, "HSE06-D3(BJ)": 2.61, "rev-vdW-DF2": 2.43, "RPBE": 2.45, "ωB97M-V on a cluster": 2.84}], "agreement": {"margin": 0.03, "all methods but RPBE and ωB97M-V on a cluster": {"on_each_member's_sign": {"agree": 2, "disagree": 0}, "on_each_pair's_order": {"agree": 0, "disagree": 0, "too_close_to_tell": 1}}, "all methods": {"on_each_member's_sign": {"agree": 2, "disagree": 0}, "on_each_pair's_order": {"agree": 0, "disagree": 0, "too_close_to_tell": 1}}, "HSE06-D3(BJ) against r²SCAN+rVV10": {"on_each_member's_sign": {"agree": 2, "disagree": 0}, "on_each_pair's_order": {"agree": 0, "disagree": 0, "too_close_to_tell": 1}, "mean_difference": -0.035, "mean_absolute_difference_as_percent_of_the_mean_size": 1.3, "mean_absolute_difference_in_changes_between_members_as_percent_of_their_mean_size": null}, "rev-vdW-DF2 against r²SCAN+rVV10": {"on_each_member's_sign": {"agree": 2, "disagree": 0}, "on_each_pair's_order": {"agree": 0, "disagree": 0, "too_close_to_tell": 1}, "mean_difference": -0.215, "mean_absolute_difference_as_percent_of_the_mean_size": 8.1, "mean_absolute_difference_in_changes_between_members_as_percent_of_their_mean_size": null}, "RPBE against r²SCAN+rVV10": {"on_each_member's_sign": {"agree": 2, "disagree": 0}, "on_each_pair's_order": {"agree": 0, "disagree": 0, "too_close_to_tell": 1}, "mean_difference": -0.195, "mean_absolute_difference_as_percent_of_the_mean_size": 7.3, "mean_absolute_difference_in_changes_between_members_as_percent_of_their_mean_size": null}, "ωB97M-V on a cluster against r²SCAN+rVV10": {"on_each_member's_sign": {"agree": 2, "disagree": 0}, "on_each_pair's_order": {"agree": 0, "disagree": 0, "too_close_to_tell": 1}, "mean_difference": 0.2, "mean_absolute_difference_as_percent_of_the_mean_size": 7.5, "mean_absolute_difference_in_changes_between_members_as_percent_of_their_mean_size": null}}}, {"quantity": "the reaction energy, in eV", "methods_and_checks": ["Plane-wave PAW DFT on slabs in the DFT code, with no zero-point terms. A learned potential proposed the structures, r²SCAN+rVV10 converged them, and any other method is a single point on those. This sort of step missed our check against measurements. Against 6 measured barriers to the desorption of H₂ from Si, Ge and diamond, and of HCl and HBr from Ge, with zero-point terms added and the lowest of our mechanisms for each, r²SCAN+rVV10 was off by 0.33 eV on average (15% of their mean size), and too high in 4. On the same structures the error was 0.34 eV (15%) in HSE06-D3(BJ), 0.43 eV (19%) in rev-vdW-DF2, 0.49 eV (21%) in RPBE. Of 8 differences over 0.3 eV between those cases, r²SCAN+rVV10 had the right sign in 8, and was off by 0.63 eV (39%) on average. Most of the references rest on desorption peaks with an assumed prefactor, and are uncertain by about 15%. The largest misses, on diamond, are each for one mechanism. RPBE has no dispersion term, so can put a state that dispersion binds, as it does a large adsorbed molecule, far too high. The methods' agreement is therefore also counted without it. A value “on a cluster” is a hybrid's on the slab, corrected to the named method on a cluster that is cut from it, and so isn't independent of that hybrid's."], "members": [{"member": "that of growth on Si", "r²SCAN+rVV10": 2.17, "HSE06-D3(BJ)": 2.15, "rev-vdW-DF2": 1.83, "RPBE": 1.7, "ωB97M-V on a cluster": 2.26}, {"member": "none", "r²SCAN+rVV10": 2.16, "HSE06-D3(BJ)": 2.13, "rev-vdW-DF2": 1.84, "RPBE": 1.74, "ωB97M-V on a cluster": 2.27}], "agreement": {"margin": 0.03, "all methods but RPBE and ωB97M-V on a cluster": {"on_each_member's_sign": {"agree": 2, "disagree": 0}, "on_each_pair's_order": {"agree": 0, "disagree": 0, "too_close_to_tell": 1}}, "all methods": {"on_each_member's_sign": {"agree": 2, "disagree": 0}, "on_each_pair's_order": {"agree": 0, "disagree": 0, "too_close_to_tell": 1}}, "HSE06-D3(BJ) against r²SCAN+rVV10": {"on_each_member's_sign": {"agree": 2, "disagree": 0}, "on_each_pair's_order": {"agree": 0, "disagree": 0, "too_close_to_tell": 1}, "mean_difference": -0.025, "mean_absolute_difference_as_percent_of_the_mean_size": 1.2, "mean_absolute_difference_in_changes_between_members_as_percent_of_their_mean_size": null}, "rev-vdW-DF2 against r²SCAN+rVV10": {"on_each_member's_sign": {"agree": 2, "disagree": 0}, "on_each_pair's_order": {"agree": 0, "disagree": 0, "too_close_to_tell": 1}, "mean_difference": -0.33, "mean_absolute_difference_as_percent_of_the_mean_size": 15.2, "mean_absolute_difference_in_changes_between_members_as_percent_of_their_mean_size": null}, "RPBE against r²SCAN+rVV10": {"on_each_member's_sign": {"agree": 2, "disagree": 0}, "on_each_pair's_order": {"agree": 0, "disagree": 0, "too_close_to_tell": 1}, "mean_difference": -0.445, "mean_absolute_difference_as_percent_of_the_mean_size": 20.6, "mean_absolute_difference_in_changes_between_members_as_percent_of_their_mean_size": null}, "ωB97M-V on a cluster against r²SCAN+rVV10": {"on_each_member's_sign": {"agree": 2, "disagree": 0}, "on_each_pair's_order": {"agree": 0, "disagree": 0, "too_close_to_tell": 1}, "mean_difference": 0.1, "mean_absolute_difference_as_percent_of_the_mean_size": 4.6, "mean_absolute_difference_in_changes_between_members_as_percent_of_their_mean_size": null}}}]}